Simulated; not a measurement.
{"formula": "Li4P2S6", "space_group": "P-3m1", "property": "refractive index and optical absorption", "method": {"name": "r²SCAN by independent particles, moved to HSE06's gap, without excitons, local fields, phonons or spin–orbit coupling", "program": "dft", "known_error": "In our tests on 54 crystals with direct gaps over 1.2 eV, it missed the refractive index measured below the gap by 3% on average, while Abbe numbers were about a quarter too high, and absorption near the edge was often only half the measured."}, "notes": ["Local fields, which are strong in a molecule or a molecular ion, would lower the index most along its bonds, and can halve the birefringence.", "The onsets share the error of HSE06's gap. In our tests on 150 semiconductors to which it gave 1 to 4 eV, HSE06 missed the measured gap by 0.3 eV on average, and was up to about 1 eV too narrow in ionic ones.", "Coordinates of k are in the reciprocal axes of the conventional cell.", "The remaining notes are on the crystal's structure and ground state.", "The gap in r²SCAN is typically 20 to 30% too narrow, by our tests."], "caution": "The crystal's structure or ground state is in some doubt; see the notes after the results.", "structure": {"cell": {"a": 10.54, "c": 6.609}, "sites": [["Li", "6g", 0.3332, 0, 0], ["Li", "6h", 0.3334, 0, 0.5], ["P", "2c", 0, 0, 0.1697], ["P", "2d", "1/3", "2/3", 0.3238], ["P", "2d", "1/3", "2/3", 0.6652], ["S", "6i", 0.1082, 0.8918, 0.2412], ["S", "6i", 0.2253, 0.7747, 0.739], ["S", "6i", 0.4416, 0.5584, 0.2532]], "relaxed_in": "r²SCAN", "starting_structure": "a measured one from the Crystallography Open Database"}, "values": {"refractive_index_at_long_wavelengths": 2.27, "electronic_permittivity": 5.15, "refractive_index_at_589_nm": 2.36, "refractive_index_at_589_nm_by_polarisation": {"across c": 2.44, "along c": 2.19}, "birefringence_at_long_wavelengths": 0.228, "birefringence_at_589_nm": 0.254, "abbe_number": 20, "onset_of_direct_absorption_at_1_per_μm_eV": 4.27, "onset_above_band_gap_eV": 0.54, "onset_of_direct_absorption_at_10_per_μm_eV": 4.55, "direct_absorption_at_589_nm_per_μm": 0, "efficiency_of_an_ideal_solar_cell_0.5_μm_thick_by_direct_absorption_percent": 0.0}, "ground_state": {"method": "r²SCAN", "program": "dft", "energy_above_hull_meV_per_atom": 0, "magnetic_order": "none"}, "notes_on_the_results": {"notes": ["Every transition is moved up by 0.66 eV, which makes the least direct gap 3.76 eV, as in HSE06. The band gap in HSE06 is 3.72 eV, and without phonons nothing is absorbed between the two.", "The transition across r²SCAN's least direct gap, at a point near k = (0, 0, 0.05), is forbidden or nearly so: its Kane energy 2|p|²/m is under 0.01 eV. The first transition at that point whose mean Kane energy is 1 eV or more lies 0.85 eV higher.", "Direct absorption that is under 1 per μm, but can still matter in a thick piece, begins at the least direct gap of 3.76 eV.", "The polarisations' onsets lie close together: their spread, from where one reaches 1 per μm to where all do, is 0.02 eV.", "Up to 11 eV, the mean ε₂, smoothed by 0.1 eV, has peaks of 8.8 at 5.6 eV, 8.7 at 6.3 eV and 8.3 at 9.3 eV.", "The remaining notes are on the crystal's structure and ground state.", "The crystal's relaxation began in space group P321 with 36 atoms in the primitive cell, and ended within 0.03 Å of the higher symmetry of space group P-3m1.", "Learned potentials relaxed some other structures of this formula and put them higher, and DFT didn't calculate them, so one may still be lower."]}, "run_times": {"this_property": ["HSE06 single point with band energies (36 atoms, 9 k-points, bands at 6 k-points): 33 s on 16 vCPUs (AMD EPYC).", "r²SCAN single point with independent-particle optics (36 atoms, 36 k-points, 213 bands, k·p interpolation between the k-points): 1.8 min on 4 vCPUs (AMD EPYC).", "r²SCAN single point with independent-particle optics (36 atoms, 36 k-points, 1 k-point for the optics, 62 empty bands): 34 s on 4 vCPUs (AMD EPYC).", "Together these used 18 vCPU-minutes."]}}